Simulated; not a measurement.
{"formula": "La2Zr2O7", "space_group": "Fd-3m", "property": "infrared spectrum", "method": {"name": "r²SCAN, from the harmonic vibrations at Γ and the Born charges", "program": "dft", "known_error": "In our tests of r²SCAN on 200 measured infrared and Raman lines of 41 crystals, half of the frequencies were within 1.6% and nine in ten within 7%, soft ones worst, but no intensity was compared with a measurement."}, "notes": ["By symmetry, the optical modes are A1g + Eg + 4T2g, seen in Raman spectra alone; 7T1u, seen in infrared spectra alone; and 3A2u + 3Eu + 2T1g + 4T2u, seen in neither.", "The lines are at their harmonic, transverse frequencies. Stability away from Γ wasn't calculated. Only some are described one by one, mostly the strongest. Intensities are areas, averaged over directions and for a mole of the formula as it's written. A relative one has the largest as 100, and is null where symmetry forbids the line. Only the main shares of the kinetic energy are given. A line with no motion named may still stretch bonds.", "The remaining notes are on the crystal's structure and ground state.", "The gap in r²SCAN is typically 20 to 30% too narrow, by our tests."], "caution": "The crystal's structure or ground state is in some doubt; see the notes after the results.", "values": {"infrared_active_lines": 7, "strongest_line_cm-1": 318, "its_intensity_km_per_mol": 7539, "total_intensity_km_per_mol": 13502, "highest_polar_longitudinal_frequency_cm-1": 654, "lines": [{"frequency_cm-1": 54, "symmetry": "T2u", "relative_intensity": null, "raman_active": false, "kinetic_energy": "La 99%"}, {"frequency_cm-1": 98, "symmetry": "T1u", "relative_intensity": 3, "raman_active": false, "kinetic_energy": "Zr 47%, La 41%"}, {"frequency_cm-1": 133, "symmetry": "T1u", "relative_intensity": 12, "raman_active": false, "kinetic_energy": "La 85%"}, {"frequency_cm-1": 192, "symmetry": "T1u", "relative_intensity": 41, "raman_active": false, "kinetic_energy": "Zr 49%, O 44%"}, {"frequency_cm-1": 318, "symmetry": "T1u", "relative_intensity": 100, "raman_active": false, "kinetic_energy": "Zr 46%, O 44%", "motion": "stretches Zr–O"}, {"frequency_cm-1": 352, "symmetry": "T1u", "relative_intensity": 3, "raman_active": false, "kinetic_energy": "O 85%"}, {"frequency_cm-1": 481, "symmetry": "T1u", "relative_intensity": 19, "raman_active": false, "kinetic_energy": "O 89%", "motion": "stretches Zr–O"}, {"frequency_cm-1": 737, "symmetry": "T2g", "relative_intensity": null, "raman_active": true, "kinetic_energy": "O 100%", "motion": "stretches Zr–O"}], "all_absorbing_lines_cm-1": [98, 133, 192, 223, 318, 352, 481], "their_relative_intensities": [3, 12, 41, 2, 100, 3, 19]}, "structure": {"origin_choice": 2, "cell": {"a": 10.814}, "sites": [["La", "16c", 0, 0, 0], ["Zr", "16d", 0.5, 0.5, 0.5], ["O", "8a", 0.125, 0.125, 0.125], ["O", "48f", 0.4184, 0.125, 0.125]], "relaxed_in": "r²SCAN", "starting_structure": "a measured one from the Crystallography Open Database"}, "ground_state": {"method": "r²SCAN", "program": "dft", "energy_above_hull_meV_per_atom": 0, "magnetic_order": "none"}, "notes_on_the_results": {"notes": ["The Born charges, as means over directions and each element's atoms, are 4.12 for La, 5.64 for Zr and −2.79 for O. A flat surface's strongest phonon polariton, at which the permittivity is −1, lies at 611 cm⁻¹.", "The remaining notes are on the crystal's structure and ground state.", "Learned potentials relaxed some other structures of this formula and put them higher, and DFT didn't calculate them, so one may still be lower."]}, "run_times": {"this_property": ["r²SCAN DFPT Γ-point phonons, permittivity and Born charges with their ground state (22 atoms, 3×3×3 k-mesh, 4×4×4 k-mesh for the field's response in a reduced basis): 3.0 min on 16 vCPUs (AMD EPYC)."]}}